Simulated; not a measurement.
{"series": "Permittivity and gap: perovskite BaTiO₃ with 1 M for Ti and 1 N for O in 8 formula units, in the lowest arrangement found, stress-free", "what_changes": "M", "about": "These values are gathered from the members' own records, and the series may have further members that aren't given here. A pair of members is compared in the methods that have both. The methods disagree on it if two put it in opposite orders, each by more than any stated margin, and it's otherwise too close to tell if one is within that margin. Signs are counted likewise. A percentage is null where the mean size is within the margin. Agreement between methods doesn't show that they're right.", "quantities": [{"quantity": "1000 over the mean static permittivity", "methods_and_checks": ["DFT in VASP at 0 K, in small ordered cells, from structures that the learned potential PET-MAD proposed. Each functional has its own relaxations. A ferroelectric cell's permittivity is that of one frozen domain. So a dopant or strain that makes it more polar can lower it here, and yet raise it at room temperature, by bringing the Curie point nearer. No such permittivity has a check against measurements. Of the checks against measurements that bear on such cells, r²SCAN+rVV10 passed 2 and missed 3, as the members' records say. It missed the check of changes with doping and alloying. A doped cell is one arrangement in one shape of cell, either of which can decide the sign of a change."], "members": [{"member": "Nb", "note": "By formal charges, its ions' shifts give a polarisation in µC/cm² of 25.2 in r²SCAN+rVV10, 24.5 in PBEsol and 20.3 in the LDA. Its own record lists a doubt.", "r²SCAN+rVV10": 19.9, "PBEsol": 17.9, "LDA": 13.7}, {"member": "Ta", "note": "By formal charges, its ions' shifts give a polarisation in µC/cm² of 22.5 in r²SCAN+rVV10, 21.8 in PBEsol and 17.8 in the LDA. Its own record lists a doubt.", "r²SCAN+rVV10": 19.7, "PBEsol": 17.3, "LDA": 13.0}], "agreement": {"margin": 0.4, "all methods": {"on_each_member's_sign": {"agree": 2, "disagree": 0}, "on_each_pair's_order": {"agree": 0, "disagree": 0, "too_close_to_tell": 1}}, "PBEsol against r²SCAN+rVV10": {"on_each_member's_sign": {"agree": 2, "disagree": 0}, "on_each_pair's_order": {"agree": 0, "disagree": 0, "too_close_to_tell": 1}, "mean_difference": -2.2, "mean_absolute_difference_as_percent_of_the_mean_size": 11.1, "mean_absolute_difference_in_changes_between_members_as_percent_of_their_mean_size": null}, "LDA against r²SCAN+rVV10": {"on_each_member's_sign": {"agree": 2, "disagree": 0}, "on_each_pair's_order": {"agree": 0, "disagree": 0, "too_close_to_tell": 1}, "mean_difference": -6.45, "mean_absolute_difference_as_percent_of_the_mean_size": 32.6, "mean_absolute_difference_in_changes_between_members_as_percent_of_their_mean_size": null}}}, {"quantity": "the permittivity between fields of ±1 MV/cm along the most polarisable axis", "methods_and_checks": ["DFT in VASP at 0 K, in small ordered cells, from structures that the learned potential PET-MAD proposed. Each functional has its own relaxations. Of the checks against measurements that bear on such cells, r²SCAN+rVV10 passed none and missed 1, as the members' records say. A doped cell is one arrangement in one shape of cell, either of which can decide the sign of a change."], "members": [{"member": "Nb", "note": "The field switches it in every functional. Its own record lists a doubt.", "r²SCAN+rVV10": 231.0, "PBEsol": 237.0, "LDA": 221.0}, {"member": "Ta", "note": "The field switches it in every functional. Its own record lists a doubt.", "r²SCAN+rVV10": 173.0, "PBEsol": 242.0, "LDA": 222.0}], "agreement": {"margin": 6.6, "all methods": {"on_each_member's_sign": {"agree": 2, "disagree": 0}, "on_each_pair's_order": {"agree": 0, "disagree": 0, "too_close_to_tell": 1}}, "PBEsol against r²SCAN+rVV10": {"on_each_member's_sign": {"agree": 2, "disagree": 0}, "on_each_pair's_order": {"agree": 0, "disagree": 0, "too_close_to_tell": 1}, "mean_difference": 37.5, "mean_absolute_difference_as_percent_of_the_mean_size": 18.6, "mean_absolute_difference_in_changes_between_members_as_percent_of_their_mean_size": 108.6}, "LDA against r²SCAN+rVV10": {"on_each_member's_sign": {"agree": 2, "disagree": 0}, "on_each_pair's_order": {"agree": 0, "disagree": 0, "too_close_to_tell": 1}, "mean_difference": 19.5, "mean_absolute_difference_as_percent_of_the_mean_size": 14.6, "mean_absolute_difference_in_changes_between_members_as_percent_of_their_mean_size": 101.7}}}, {"quantity": "the gap, in eV", "methods_and_checks": ["DFT in VASP at 0 K, in small ordered cells, from structures that the learned potential PET-MAD proposed. Each functional has its own relaxations, but for the hybrids and any G₀W₀, which are on the r²SCAN+rVV10 structures. Of the checks against measurements that bear on such cells, HSE06 passed 1 and missed none, as the members' records say. A doped cell is one arrangement in one shape of cell, either of which can decide the sign of a change."], "members": [{"member": "Nb", "note": "Its own record lists a doubt.", "r²SCAN+rVV10": 2.25, "PBEsol": 1.84, "LDA": 1.67, "HSE06": 3.26, "dielectric-dependent hybrid": 3.3}, {"member": "Ta", "note": "Its own record lists a doubt.", "r²SCAN+rVV10": 2.15, "PBEsol": 1.77, "LDA": 1.6, "HSE06": 3.12, "dielectric-dependent hybrid": 3.17}], "agreement": {"margin": 0.02, "all methods": {"on_each_member's_sign": {"agree": 2, "disagree": 0}, "on_each_pair's_order": {"agree": 1, "disagree": 0}}, "PBEsol against r²SCAN+rVV10": {"on_each_member's_sign": {"agree": 2, "disagree": 0}, "on_each_pair's_order": {"agree": 1, "disagree": 0}, "mean_difference": -0.395, "mean_absolute_difference_as_percent_of_the_mean_size": 18.0, "mean_absolute_difference_in_changes_between_members_as_percent_of_their_mean_size": 30.0}, "LDA against r²SCAN+rVV10": {"on_each_member's_sign": {"agree": 2, "disagree": 0}, "on_each_pair's_order": {"agree": 1, "disagree": 0}, "mean_difference": -0.565, "mean_absolute_difference_as_percent_of_the_mean_size": 25.7, "mean_absolute_difference_in_changes_between_members_as_percent_of_their_mean_size": 30.0}, "HSE06 against r²SCAN+rVV10": {"on_each_member's_sign": {"agree": 2, "disagree": 0}, "on_each_pair's_order": {"agree": 1, "disagree": 0}, "mean_difference": 0.99, "mean_absolute_difference_as_percent_of_the_mean_size": 45.0, "mean_absolute_difference_in_changes_between_members_as_percent_of_their_mean_size": 40.0}, "dielectric-dependent hybrid against r²SCAN+rVV10": {"on_each_member's_sign": {"agree": 2, "disagree": 0}, "on_each_pair's_order": {"agree": 1, "disagree": 0}, "mean_difference": 1.03, "mean_absolute_difference_as_percent_of_the_mean_size": 47.0, "mean_absolute_difference_in_changes_between_members_as_percent_of_their_mean_size": 30.0}}}]}